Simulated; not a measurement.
{"formula": "Fe2P2O7", "space_group": "P-1", "property": "dielectric response", "method": {"name": "r²SCAN+U (U = 2.5 eV on Fe) finite displacements for the vibrations and the Born charges, by forces and Berry phases, and HSE06 perturbation theory for the electronic permittivity, at 0 K, in its magnetic order", "program": "dft", "known_error": "In our tests of this method on magnetic insulators in which HSE06 gave a value, most of them with a U, the electronic permittivity was typically 5% from the measured one (12 crystals, whose mean errors reached 10%), and the static one typically 7% (15, many measured at room temperature, whose mean errors reached 21%)."}, "notes": ["Perturbation theory here doesn't take r²SCAN with spin, so the electronic permittivity is HSE06's, on the same structure.", "The indices and the reflectance, at normal incidence, hold well below the gap and above the vibrations, and the polarisability is by Clausius and Mossotti's relation. A single permittivity is a mean over directions, and the single index and the reflectance follow from the mean electronic permittivity. The principal indices are listed lowest first, and the birefringence is their spread.", "Tensors have x along a and y in the plane of a and b, and a Born tensor is that of the atom at its site's listed position, with a row for each direction of the field. An element's sites are numbered in the structure's order.", "The listed frequencies are harmonic, at Γ and transverse, with each degenerate set given once. Stability away from Γ wasn't calculated.", "The remaining notes are on the crystal's structure and ground state.", "In our tests on oxides, the gap in r²SCAN with a U missed measured ones by 0.5 eV on average, and was about as often too wide as too narrow.", "r²SCAN+U can choose the wrong magnetic order, or give one to a crystal that really has none."], "structure": {"cell": {"a": 4.502, "b": 5.254, "c": 5.525, "alpha": 103.67, "beta": 97.92, "gamma": 99.14}, "sites": [["Fe", "2i", 0.4825, 0.3184, 0.6994], ["P", "2i", 0.0915, 0.7843, 0.7868], ["O", "1a", 0, 0, 0], ["O", "2i", 0.2125, 0.3812, 0.3699], ["O", "2i", 0.2761, 0.9355, 0.6356], ["O", "2i", 0.2788, 0.6226, 0.9196]], "relaxed_in": "r²SCAN+U (U = 2.5 eV on Fe)", "starting_structure": "a measured one from the Crystallography Open Database"}, "values": {"static_permittivity": 9.71, "electronic_permittivity": 2.99, "ionic_permittivity": 6.72, "refractive_index": 1.73, "principal_refractive_indices": [1.716, 1.728, 1.746], "birefringence": 0.03, "reflectance_below_the_gap": 0.072, "electronic_polarisability_Å3_per_formula_unit": 11.7, "static_permittivity_tensor": [[11.4, -0.16, -3.4], [-0.16, 7.34, 0.24], [-3.4, 0.24, 10.4]], "electronic_permittivity_tensor": [[2.97, 0.03, 0.03], [0.03, 3.03, 0.01], [0.03, 0.01, 2.98]], "born_charges_e": [{"site": "Fe", "mean": 2.42, "tensor": [[2.18, 0.22, 0.04], [0.14, 2.69, 0.02], [0.06, -0.04, 2.39]]}, {"site": "P", "mean": 3.99, "tensor": [[4.12, -0.18, -0.08], [0, 3.93, 0.2], [-0.11, 0.27, 3.92]]}, {"site": "O1", "mean": -2.08, "tensor": [[-1.8, 0.79, 1.09], [0.79, -1.84, -1.19], [1.14, -1.2, -2.6]]}, {"site": "O2", "mean": -1.85, "tensor": [[-2.06, -0.52, -0.56], [-0.58, -1.71, -0.19], [-0.62, -0.19, -1.77]]}, {"site": "O3", "mean": -1.77, "tensor": [[-1.6, -0.58, 0.41], [-0.55, -2.2, 0.23], [0.41, 0.3, -1.5]]}, {"site": "O4", "mean": -1.76, "tensor": [[-1.75, 0.66, -0.35], [0.6, -1.78, 0.33], [-0.31, 0.26, -1.74]]}], "infrared_active_frequencies_cm-1": [69, 130, 183, 206, 251, 339, 416, 480, 514, 520, 567, 940, 1056, 1073, 1114], "permittivity_that_each_adds": [2.24, 0.3, 1.16, 0.2, 0.76, 0.47, 0.08, 0.04, 0.05, 0.54, 0.13, 0.14, 0.25, 0.26, 0.1], "other_optical_frequencies_cm-1": [127, 160, 187, 206, 278, 335, 381, 396, 406, 526, 558, 714, 1044, 1089, 1102], "highest_polar_longitudinal_frequency_cm-1": 1220}, "ground_state": {"method": "r²SCAN+U", "program": "dft", "energy_above_hull_meV_per_atom": 0, "magnetic_order": "antiferromagnetic"}, "notes_on_the_results": {"notes": ["Of the 6.72 that the ions add to the mean permittivity, 2.24 comes from the vibration at 69 cm⁻¹ (kinetic energy 75% O and 21% Fe), 1.16 from that at 183 cm⁻¹ (50% Fe and 40% O) and 0.76 from that at 251 cm⁻¹ (49% Fe, 41% O and 11% P). The polar vibrations' mean frequency, weighted by what each adds and taken over inverse squares, is 111 cm⁻¹.", "The lowest optical vibration's kinetic energy is 75% O and 21% Fe, and the highest one's 93% O.", "The structure's symmetry forbids piezoelectricity.", "For comparison, the crystal was relaxed again and calculated wholly in PBEsol, with a U of 3.5 eV on Fe. Its volume there is 0.1% smaller. Its gap on the k-mesh is then 3.28 eV. That gives a mean electronic permittivity of 3.35 and a static one of 10.9, with the lowest vibration at 61 cm⁻¹. That relaxation, and any run in PBEsol with phonons or Berry phases, count in this record's times, but not in its values.", "The remaining notes are on the crystal's structure and ground state.", "The crystal's relaxation began in space group P1 with 11 atoms in the primitive cell, and ended within 0.03 Å of the higher symmetry of space group P-1."]}, "run_times": {"this_property": ["r²SCAN+U finite-difference Γ-point phonons with their ground state (22 atoms, 40 k-points, spin-polarised): 24 min on 16 vCPUs (AMD EPYC).", "r²SCAN+U single point with Berry-phase polarisation, 18 runs (22 atoms, 60 k-points, spin-polarised): 1.7 to 15 min each on 4 vCPUs, summing to 91 min.", "r²SCAN+U single point with Berry-phase polarisation, 16 runs (22 atoms, 60 k-points, spin-polarised): 63 s to 1.8 min each on 16 vCPUs (AMD EPYC), summing to 23 min.", "HSE06 single point (22 atoms, 16 k-points, spin-polarised): 2.5 min on 16 vCPUs (AMD EPYC).", "HSE06 DFPT permittivity and Born charges with their ground state (22 atoms, 16 k-points, spin-polarised): 13 min on 16 vCPUs (AMD EPYC).", "PBEsol+U single point, 5 runs (22 atoms, spin-polarised): from 7 s (24 k-points, light settings) to 44 s (180 k-points) on 4 vCPUs, summing to 1.7 min.", "PBEsol+U search for the lowest filling of the orbitals, 2 runs (22 atoms, 16 k-points, spin-polarised, light settings): 10 to 71 s each on 4 vCPUs (Intel Xeon).", "PBEsol+U relaxation (22 atoms, 40 k-points, spin-polarised, 6 steps): 19 s on 16 vCPUs (AMD EPYC).", "PBEsol+U single point with band energies (22 atoms, 180 k-points, bands at 147 k-points, spin-polarised): 36 s on 16 vCPUs (AMD EPYC).", "PBEsol+U single point with band energies (22 atoms, 180 k-points, bands at 37 k-points, spin-polarised): 4 s on one H100 GPU.", "PBEsol+U DFPT Γ-point phonons, permittivity and Born charges with their ground state (22 atoms, 40 k-points, spin-polarised): 62 min on 16 vCPUs (AMD EPYC).", "Together these used 40 vCPU-hours and 4 s of an H100."]}}